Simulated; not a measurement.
{"formula": "SrPb2O2Cl2", "space_group": "C2/m", "property": "refractive index and optical absorption", "method": {"name": "r²SCAN+rVV10 by independent particles, moved to HSE06's gap, without excitons, local fields, phonons or spin–orbit coupling", "program": "dft", "known_error": "In our tests on 54 crystals with direct gaps over 1.2 eV, it missed the refractive index measured below the gap by 3% on average, while Abbe numbers were about a quarter too high, and absorption near the edge was often only half the measured."}, "notes": ["Local fields would lower the index and the absorption most for light polarised perpendicular to its layers. In our tests on four layered semiconductors, that index less the one within the layers was 0.2 to 0.6 too high, so a large birefringence may be half the real one, and a small one many times too small or of the wrong sign. If p, d or f levels of Pb form a band edge, spin–orbit coupling mixes them, which can brighten a weak or forbidden transition, though not one that parity forbids, and can shrink the spread between polarisations.", "The onsets share the error of HSE06's gap. In our tests on 150 semiconductors to which it gave 1 to 4 eV, HSE06 missed the measured gap by 0.3 eV on average, and was up to about 1 eV too narrow in ionic ones.", "In our tests on five halides of Tl or Pb, HSE06's gap with the coupling was 0.4 to 1.0 eV narrower than the measured one.", "Coordinates of k are in the reciprocal axes of the conventional cell.", "The remaining notes are on the crystal's structure and ground state.", "The gap in r²SCAN+rVV10 is typically 20 to 30% too narrow, by our tests.", "With spin–orbit coupling a gap in r²SCAN+rVV10 is usually too narrow, so it needn't be nearer the real one than the gap without."], "caution": "Some of these results are doubtful; see the notes after them.", "values": {"refractive_index_at_long_wavelengths": 2.01, "electronic_permittivity": 4.04, "refractive_index_at_589_nm": 2.08, "refractive_index_at_589_nm_by_polarisation": {"at 5° from a": 2.02, "nearly perpendicular to the ab plane": 2.08, "along b": 2.13}, "birefringence_at_long_wavelengths": 0.1, "birefringence_at_589_nm": 0.11, "abbe_number": 20, "onset_of_direct_absorption_at_1_per_μm_eV": 3.51, "onset_above_band_gap_eV": 0.13, "onset_of_direct_absorption_at_10_per_μm_eV": 4.64, "direct_absorption_at_589_nm_per_μm": 0, "efficiency_of_an_ideal_solar_cell_0.5_μm_thick_by_direct_absorption_percent": 1.2}, "structure": {"cell": {"a": 13.445, "b": 3.88, "c": 8.109, "beta": 127.95}, "sites": [["Sr", "2a", 0, 0, 0], ["Pb", "4i", 0.1729, 0, 0.7656], ["O", "4i", 0.2051, 0, 0.075], ["Cl", "4i", 0.4307, 0, 0.6851]], "relaxed_in": "r²SCAN+rVV10", "starting_structure": "a calculated one, made by putting other elements into a structure from the Materials Project or the Crystallography Open Database and relaxing it with the learned potential PET-OMat"}, "ground_state": {"method": "r²SCAN+rVV10", "program": "dft", "energy_above_hull_meV_per_atom": 37, "magnetic_order": "none"}, "notes_on_the_results": {"notes": ["Every transition is moved up by 0.63 eV, which makes the least direct gap 3.49 eV, as in HSE06. The band gap in HSE06 is 3.38 eV, and without phonons nothing is absorbed between the two.", "The transition across r²SCAN+rVV10's least direct gap, at a point near k = (1.01, 0, −0.33), is weak: its Kane energy 2|p|²/m is 0.81 eV, as a mean over polarisations. The first transition at that point whose mean Kane energy is 1 eV or more lies 1.49 eV higher.", "Some polarisation reaches 1 per μm at 3.49 eV, and at 4.23 eV all of them do, a spread of 0.74 eV. The first polarisation lies at 59° from c and the last along b, 90° apart.", "Up to 10 eV, the mean ε₂, smoothed by 0.1 eV, has peaks of 6.3 at 6.4 eV and 4.8 at 8.0 eV.", "Spin–orbit coupling, which is left out, narrows the least direct gap by 0.12 eV, and may move the onsets by as much."]}, "run_times": {"this_property": ["HSE06 single point with band energies (7 atoms, 72 k-points, bands at 3 k-points): 15 s on 16 vCPUs (Intel Xeon).", "r²SCAN+rVV10 single point with independent-particle optics (7 atoms, 120 k-points, 60-point k-mesh for the optics, 69 bands, k·p interpolation between the k-points): 51 s on 4 vCPUs (Intel Xeon).", "r²SCAN+rVV10 single point with independent-particle optics (7 atoms, 120 k-points, 1 k-point for the optics, 20 empty bands): 29 s on 4 vCPUs (Intel Xeon).", "Together these used 9.3 vCPU-minutes."]}}